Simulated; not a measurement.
{"formula": "Ag3SbS3", "space_group": "R3c", "property": "Pockels effect", "method": {"name": "r²SCAN perturbation theory for χ⁽²⁾, the Raman tensors, the Born charges and the vibrations at Γ, in a clamped cell at 0 K and at low optical frequency", "program": "The DFT code, with our own scripts for combining those by Veithen, Gonze and Ghosez's formula", "known_error": "The error of these figures isn't known, since our tests against measurement counted no such run."}, "notes": ["A direction in square brackets is a lattice vector's.", "The values leave out spin–orbit coupling.", "The remaining notes are on the crystal's structure and ground state.", "A real form can lie above another if it is made at high pressure or temperature. DFT can also misrank two forms, as r²SCAN puts rutile above anatase, and hcp Co above bcc.", "r²SCAN puts Cu's and Ag's filled d levels too high, so such a compound's gap is typically 0.6 to 1.1 eV too narrow, and can close."], "caution": "The crystal's structure or ground state is in some doubt; see the notes after the results.", "structure": {"cell": {"a": 10.931, "c": 9.261}, "sites": [["Ag", "18b", 0.0415, 0.4139, 0], ["Sb", "6a", 0, 0, 0.1333], ["S", "18b", 0.2135, 0.441, 0.6656]], "relaxed_in": "r²SCAN", "starting_structure": "a measured one from the Crystallography Open Database"}, "values": {"largest_r_pm_per_V": null, "largest_n3r_pm_per_V": null, "largest_n3r_over_the_permittivity_along_the_field_pm_per_V": null}, "measured": ["The measured refractive index is 2.88, for light of 671 nm polarised along c (quoted by Fleischer et al., U.S. Geological Survey Bulletin 1627, 1984).", "The measured refractive index is 3.08, for light of 671 nm polarised in the basal plane (quoted by Fleischer et al., U.S. Geological Survey Bulletin 1627, 1984).", "An index that is measured with visible or near-infrared light lies above its long-wavelength limit, and the more so the nearer the light is to the gap."], "ground_state": {"method": "r²SCAN", "program": "dft", "energy_above_hull_meV_per_atom": 9, "magnetic_order": "none"}, "notes_on_the_results": {"notes": ["This run failed a check, so its figures are only in these notes, as calculated, and aren't given as values. A polar vibration, at 15 cm⁻¹, is too near zero to tell whether the crystal would distort, since for such a vibration a real frequency under 20 cm⁻¹ can't be told from an imaginary one. That vibration's kinetic energy is 89% Ag. The polar vibrations' springs are so weak, above all that of the one at 15 cm⁻¹, that an error of 0.06 eV/Å² in the force constants could change the result by more than a quarter.", "The electrons' response keeps r²SCAN's own gap, which is about 1.1 eV on its k-mesh, though a mesh can miss the band edges. The cell is clamped, as above its acoustic resonances, so the part that a piezoelectric strain adds is left out.", "r in pm/V, with its electrons' and its ions' parts in brackets, and x along a and z along c: r₃₃ = −3.39 (−3.04, −0.35), r₂₂ = +2.98 (+0.10, +2.88), r₅₁ = +2.64 (+0.53, +2.10), r₁₃ = +1.23 (+0.47, +0.76), and symmetry gives the rest.", "The largest coefficient for any polarisation of the light and direction of the field is 4.52 pm/V, for light polarised at θ = 60° from z and φ = −30° from x, and a field along [1 −1 0]. The clamped permittivity along that field is 20.8.", "Of that coefficient, taken as positive, the electrons give +0.53 pm/V and the ions +3.99. The ions' largest parts come from the vibrations at 15 cm⁻¹ (+3.64 pm/V, with its kinetic energy 89% on Ag), 38 cm⁻¹ (+0.86 pm/V, with 83% on Ag) and 45 cm⁻¹ (+0.79 pm/V, with 84% on Ag and 10% on Sb). With the force constants stiffer by an assumed error of 0.06 eV/Å², the largest r would be about 2.83 pm/V. With them as much softer, it could change far more.", "The electrons' refractive index n at low frequency is 2.873 for light polarised across c and 2.684 along it. A field E changes the refractive index n by −n³rE/2.", "The product n³r reaches 102 pm/V, for about the same light and field as r.", "The ratio of n³r to the clamped permittivity along the field reaches 6.22 pm/V, for light polarised along c and a field along c. There n is 2.684, the clamped permittivity is 10.5, and r is 3.39 pm/V, of which the electrons give +3.04 pm/V and the ions +0.35. The ions' largest parts come from the vibrations at 45 cm⁻¹ (−3.39 pm/V, with its kinetic energy 82% on Ag and 10% on Sb) and 31 cm⁻¹ (+1.39 pm/V, with 97% on Ag). An assumed error of 0.06 eV/Å² in the force constants could change the r in the largest n³r over the permittivity by about 0.54 pm/V.", "The remaining notes are on the crystal's structure and ground state.", "Its cell's c ends 6% longer than in the measured structure from which it began, which is beyond the usual error.", "The crystal lies 9 meV per atom above another structure of this formula, a measured one (COD 9009268) in space group P2_1/c."]}, "run_times": {"this_property": ["r²SCAN DFPT Raman tensors and χ⁽²⁾ with their ground state (14 atoms, 4×4×4 k-mesh, further k-points of its own for the field's response): 2.8 min on 16 vCPUs (Intel Xeon).", "r²SCAN DFPT Γ-point phonons, permittivity and Born charges with their ground state (14 atoms, 54 k-points, further k-points of its own for the field's response): 65 s on 16 vCPUs (AMD EPYC).", "r²SCAN DFPT Γ-point phonons with their ground state (14 atoms, 176 k-points): 2.5 min on 16 vCPUs (AMD EPYC).", "Together these used 1.7 vCPU-hours."]}}